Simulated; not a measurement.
{"formula": "CdSnSbAs", "space_group": "Cc", "property": "Seebeck coefficient against doping and temperature", "of": {"carriers": "electrons"}, "method": {"name": "Boltzmann equation at a constant relaxation time, on HSE06's bands with spin–orbit coupling, as our own script fitted them to its levels and r²SCAN's", "program": "The DFT code and BoltzTraP2 26.3.1", "known_error": "In our tests on five undoped semimetals at 300 K, it had the wrong sign in two, and missed the measured coefficients by 8 to 79 μV/K, while it gave another, Fe₂VAl, a false gap of about 1 eV. In later tests with the DFT code on ScAs and WSi₂, whose bands overlap by over 1 eV, it had the right signs, and missed their small coefficients by up to 7 μV/K. In our tests on 16 doped crystals with gaps under 1 eV in r²SCAN, it missed 66 measured coefficients by 20 μV/K in the median, and nine in ten by under 70."}, "notes": ["BoltzTraP2 interpolated the bands from 411 k-points that symmetry leaves distinct, and misses further points near the edges by about 10 meV.", "The undoped values hang on the gap, and the coefficient above all on the assumption that electrons and holes have the same relaxation time. At 300 K they hold only for a perfect crystal, since a real one's defects can outnumber so few carriers.", "Each mass is that of one parabolic band with as many electrons and the same conductivity or Seebeck coefficient. Those are of the electrons alone, and count the undoped crystal's own among them.", "The values without an axis are for grains of all orientations side by side. In so low a symmetry the axes are the conductivity's principal ones, which are found anew at each doping and temperature.", "While one sign of carrier conducts, the coefficient depends on how the relaxation time changes with energy, and not on its length. The second set of values has scattering in proportion to the density of states, which in doped crystals missed measurements by more, nearly always falling short, and sometimes had the wrong sign.", "Doping only moves the Fermi level in the static crystal's bands, which is crude at 10²¹ per cm³. Phonon drag and polarons are left out, and whether the crystal can be so doped or so heated isn't calculated."], "caution": "Some of these results are doubtful; see the notes after them.", "structure": {"cell": {"a": 8.949, "b": 8.951, "c": 7.598, "beta": 125.32}, "sites": [["Cd", "4a", 0, 0.1382, 0], ["Sn", "4a", 0.0237, 0.3849, 0.5001], ["Sb", "4a", 0.1389, 0.1237, 0.7504], ["As", "4a", 0.1379, 0.3771, 0.2497]], "relaxed_in": "r²SCAN+rVV10", "starting_structure": "a calculated one from the Open Quantum Materials Database"}, "values": {"net_doping_per_cm3": [1e+18, 1e+19, 1e+20, 1e+21], "seebeck_coefficient_microvolt_per_K": {"300 K": [-77, -33, null, null], "600 K": [-116, -66, null, null], "900 K": [-96, -100, null, null]}, "seebeck_coefficient_with_scattering_by_density_of_states_microvolt_per_K": {"300 K": [-20, 1, null, null], "600 K": [-53, 2, null, null], "900 K": [-52, -5, null, null]}, "seebeck_coefficient_by_axis_microvolt_per_K": {"best conducting": {"300 K": [-76, -33, null, null], "600 K": [-110, -64, null, null], "900 K": [-86, -97, null, null]}, "second": {"300 K": [-78, -34, null, null], "600 K": [-120, -68, null, null], "900 K": [-101, -104, null, null]}, "third": {"300 K": [-77, -33, null, null], "600 K": [-122, -66, null, null], "900 K": [-105, -100, null, null]}}, "conductivity_over_relaxation_time_1e18_per_ohm_m_s": {"300 K": [0.75, 3.7, null, null], "600 K": [0.81, 3.5, null, null], "900 K": [1.4, 3.3, null, null]}, "conductivity_over_relaxation_time_by_axis_1e18_per_ohm_m_s": {"best conducting": {"300 K": [0.97, 4.4, null, null], "600 K": [1.0, 4.2, null, null], "900 K": [1.7, 4.0, null, null]}, "second": {"300 K": [0.66, 3.4, null, null], "600 K": [0.72, 3.3, null, null], "900 K": [1.2, 3.1, null, null]}, "third": {"300 K": [0.62, 3.1, null, null], "600 K": [0.67, 3.0, null, null], "900 K": [1.1, 2.8, null, null]}}, "undoped_seebeck_coefficient_microvolt_per_K": {"300 K": -153, "600 K": -99, "900 K": -80}, "undoped_seebeck_coefficient_with_scattering_by_density_of_states_microvolt_per_K": {"300 K": -170, "600 K": -87, "900 K": -62}, "undoped_seebeck_coefficient_by_axis_microvolt_per_K": {"best conducting": {"300 K": -133, "600 K": -86, "900 K": -69}, "second": {"300 K": -161, "600 K": -103, "900 K": -85}, "third": {"300 K": -178, "600 K": -114, "900 K": -93}}, "undoped_conductivity_over_relaxation_time_1e18_per_ohm_m_s": {"300 K": 0.088, "600 K": 0.53, "900 K": 1.2}, "undoped_conductivity_over_relaxation_time_by_axis_1e18_per_ohm_m_s": {"best conducting": {"300 K": 0.12, "600 K": 0.69, "900 K": 1.5}, "second": {"300 K": 0.076, "600 K": 0.47, "900 K": 1.1}, "third": {"300 K": 0.071, "600 K": 0.43, "900 K": 1.0}}, "undoped_carriers_of_each_sign_per_cm3": {"300 K": 7.6e+16, "600 K": 7e+17, "900 K": 2.3e+18}, "fermi_level_above_the_conduction_band_bottom_eV": {"300 K": [0.13, 0.37, null, null], "600 K": [0.12, 0.35, null, null], "900 K": [0.15, 0.32, null, null]}, "conductivity_mass_in_electron_masses": {"300 K": [0.038, 0.077, null, null], "600 K": [0.046, 0.08, null, null], "900 K": [0.062, 0.087, null, null]}, "seebeck_mass_in_electron_masses": {"300 K": [0.027, 0.051, null, null], "600 K": [0.031, 0.052, null, null], "900 K": [0.041, 0.058, null, null]}, "highest_power_factor_over_relaxation_time_1e10_W_per_m_K2_s": {"300 K": 0.49, "600 K": 1.6, "900 K": 5.0}, "doping_at_that_power_factor_per_cm3": {"300 K": 4e+17, "600 K": 2e+19, "900 K": 3e+19}, "seebeck_coefficient_at_that_power_factor_microvolt_per_K": {"300 K": -114, "600 K": -52, "900 K": -87}, "with_a_coefficient_of_at_least_100_microvolt_per_K": {"highest_power_factor_over_relaxation_time_1e10_W_per_m_K2_s": {"600 K": 1.4, "900 K": 3.3}, "doping_at_that_power_factor_per_cm3": {"600 K": 3e+18, "900 K": 1e+19}, "seebeck_coefficient_at_that_power_factor_microvolt_per_K": {"600 K": -100, "900 K": -100}}, "gap_of_these_bands_eV": 0.09}, "ground_state": {"method": "r²SCAN+rVV10", "program": "dft", "energy_above_hull_meV_per_atom": 9, "magnetic_order": "none"}, "notes_on_the_results": {"notes": ["The bands are r²SCAN's, corrected by a fit to HSE06's own levels at 62 k-points. Near the edges the fit misses a point that is left out of it by about 20 meV, on average.", "The bands have a gap of 0.09 eV, against a gap of 0.02 eV in r²SCAN with spin–orbit coupling. A narrow gap or an overlap can change much with the method, and these results with it. HSE06 was made self-consistent on a thin k-mesh, which can widen a narrow gap by about 0.05 eV.", "Within 0.3 eV of their bottom, the conduction bands have minima at Γ (one valley). Near the valence band's top the fit misses one of HSE06's own levels by 38 meV.", "If the real crystal has a gap, even HSE06 may leave it too narrow or closed, since the structure was relaxed without one, which can move the bonds that set it.", "The undoped crystal's own electrons and holes change the coefficient by 10 μV/K or more up to 10¹⁸ per cm³ at 600 K and up to 10¹⁸ at 900 K, and the second set's often at heavier doping and lower temperature too. Those values hang on the gap, and on giving electrons and holes the same relaxation time.", "A null Seebeck coefficient at one doping is where the Fermi level would lie over 0.5 eV beyond the gap, which wasn't calculated.", "The highest power factor is sought among the dopings of 10¹⁷ to 10²¹ per cm³ that give the coefficient the carriers' own sign, and leave the Fermi level within 0.5 eV of the gap. At 600 and 900 K it is still rising at one of those limits. At 600 and 900 K its coefficient is under 100 μV/K in size, so the carriers' own conduction of heat would leave a poor thermoelectric.", "The remaining notes are on the crystal's structure and ground state.", "The ground state's bands, in r²SCAN+rVV10, touch or overlap only slightly, and that functional can close a real gap."]}, "run_times": {"this_property": ["r²SCAN single point, 2 runs (8 atoms): 6 s (36 k-points) and 35 s (384 k-points) on 4 vCPUs.", "r²SCAN single point with band energies, 3 runs (8 atoms, 200 k-points): from 9 s (bands at 32 k-points) to 24 s (bands at 17 k-points) on 16 vCPUs, summing to 53 s.", "r²SCAN single point with band energies (8 atoms, 200 k-points, bands at 4 k-points): 29 s on 4 vCPUs (Intel Xeon 6975P-C).", "r²SCAN+SOC single point with band energies, 9 runs (8 atoms, 200 k-points): from 35 s (bands at 3 k-points) to 88 s (bands at 118 k-points) on 16 vCPUs (AMD EPYC), summing to 8.8 min.", "Gaussian-process model of a hybrid's correction to the bands, 5 runs: 2 to 3 s each on 4 vCPUs (AMD EPYC), summing to 12 s.", "HSE06+SOC single point with band energies, 4 runs (8 atoms, 16 k-points, light settings): from 3.9 min to 8.0 min (both of those: bands at 12 k-points) on 16 vCPUs (AMD EPYC), summing to 21 min.", "BoltzTraP2, band interpolation and Boltzmann transport (8 atoms, 10 bands, 411 irreducible k-points): 22 s on 4 vCPUs (AMD EPYC).", "BoltzTraP2, band interpolation and search for valleys (8 atoms, 10 bands, 411 irreducible k-points): 17 s on 4 vCPUs (AMD EPYC).", "Together these used 8.4 vCPU-hours."]}}